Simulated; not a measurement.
{"formula": "AgPdSe2", "space_group": "R-3m", "property": "Bader charges", "method": {"name": "r²SCAN, with Bader's analysis of the density", "program": "our DFT code", "known_error": "In our tests on over 100 crystals, our DFT code's and VASP's mean charges of an element differed by 0.01 e in the median, and by about 0.3 e at most, in perchlorates, where our DFT code's match a calculation with all the electrons."}, "notes": ["A Bader charge is not an oxidation state: in a salt it's usually smaller, and in an alloy it also counts how the atoms share the space.", "Our own script averages the atoms' charges, and gives any maximum of the density on a bond between two like atoms of a non-metal or metalloid to those atoms.", "Electrons between the atoms, as in an electride, count as an atom's unless the density has a maximum there."], "structure": {"cell": {"a": 3.743, "c": 19.349}, "sites": [["Ag", "3a", 0, 0, 0], ["Pd", "3b", 0, 0, 0.5], ["Se", "6c", 0, 0, 0.2396]], "relaxed_in": "r²SCAN", "starting_structure": "a calculated one from the Alexandria database"}, "values": {"mean_charges_e": {"Ag": 0.38, "Pd": 0.31, "Se": -0.34}, "mean_basin_volumes_Å3": {"Ag": 18.9, "Pd": 16.0, "Se": 21.7}}, "ground_state": {"method": "r²SCAN", "program": "our DFT code", "energy_above_hull_meV_per_atom": 54, "magnetic_order": "none"}, "run_times": {"this_property": ["Our DFT code, r²SCAN single point with Bader charges (4 atoms, 2,916 k-points): 35 s on 4 vCPUs (Intel Xeon)."]}}